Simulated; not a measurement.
{"step": "Ge–H → bare Ge + H in a nearby bond", "site": "a dangling bond on Ge, backed by three Ge", "place": "0.9 Å into the Ge from interface 1, Ge(001) under GeO₂", "stack": "GeO₂ on Ge(001)", "series": ["H that leaves one passivated site, to end in a nearby bond (at H98, a dangling bond on Ge, backed by three Ge) in a stack of GeO₂ on Ge(001), by the charge", "the step X–H → bare X + H in a nearby bond (X is the site's own atom), at the dangling bonds in a stack of GeO₂ on Ge(001)"], "model": "The clean cell has 193 atoms and is 11.4 × 11.4 Å in the plane. It repeats 18 Å of Ge and 11 Å of amorphous GeO₂, with no vacuum. In the plane the Ge has r²SCAN's lattice constant (a = 5.677 Å). The film is one small, fully bonded network of about 3.6 g/cm³, which stands in for the glass. The channel's atoms with one, two and three bonds to O number 4, 4 and 0 at interface 1, and 1, 4 and 3 at interface 2. The cell is one of 48 networks that were annealed by switching bonds under a model of springs, with six H atoms on chosen sorts of site. The learned potential PET-MAD relaxed the lowest, and r²SCAN chose among eight for a low energy, a clean gap, a small field in the channel and a usual density. The cell was aged until 47 anneals and pushes with PET-MAD proposed nothing that r²SCAN put 0.01 eV lower. r²SCAN then relaxed its atoms and its period. A real interface has many local structures, and this is only one.", "method": "Plane-wave PAW DFT in our DFT code, with waves that fade out about a cutoff of 510 eV and end at 561, the one k-point (¼, ¼, ¼) and 0.01 eV of Gaussian smearing. A model of springs sketched routes for this step, with its possible partners and the sides from which they meet. A learned potential followed those, and proposed 4 routes. The meta-GGA r²SCAN took a single point at each one's top, and relaxed the ends of each, with all atoms free in a fixed lattice. It ran a climbing-image nudged elastic band of five inner images on 3 of them, and the one with about the lowest top is given, with a preference for the named bonds and for low ends. The screened hybrid HSE06 then relaxed that route's ends and band again. The values in the double range-separated hybrid HISS are single points on HSE06's structures. The values in the GGA RPBE are single points on r²SCAN's structures. The periodic images of each stage's fitted dipole are removed by this study's own model of layered dielectrics. Every functional's start, top and end were solved with a search for lower electronic states. This is one step at one site of one model, and another mechanism can be lower. The energies have no vibrations, tunnelling or temperature.", "known_errors": "Against 10 measured activation energies of H₂'s reaction with dangling bonds and of the H's loss, with zero-point terms, HSE06 was 0.35 eV off on average (16% of their size). That missed our marks, but beat predicting no change between like cases. The others' mean misses were: HISS 0.36 eV (17%), r²SCAN 0.39 eV (18%). At the Si and Ge of a channel, its barriers counted from H₂ in the gas were on average 0.33 eV too low (21%), and its energies to free an H atom 0.48 eV too high (18%). Some of the measured barriers count from H₂ dissolved in the oxide, which could move that first error by 0.1 eV (6%) either way. Those are all in Si, SiGe, SiC or SiO₂, and no other material's, passivant's or step's energy was checked. In 162 cases drawn at random, a wider search from another seed found a top over 0.1 eV lower in r²SCAN for 11, by up to 1.05 eV (65% of its barrier). In 124 cases, VASP's r²SCAN barrier on the same structures differed by 0.01 eV on average (0.9%).", "conventions": "The reaction energy is the end's less the start's. Each is this route's own local minimum, with the reactants or the products side by side, and their lowest form can lie well under it. Atoms keep their numbers in the clean stack, but for added ones and the site's own H, which follow those, and z runs across the layers. Each near atom is given in one periodic image, so a bond may cross the cell's edge. An IAO charge is an atom's charge in our DFT code's intrinsic atomic orbitals.", "bonds_in_HSE06": {"broken": ["Ge82–Ge90", "Ge93–H194"], "formed": ["Ge82–H194", "Ge90–H194"]}, "barrier_eV": {"HSE06": 2.04, "HISS": 2.33, "r²SCAN": 1.93, "RPBE": 1.65}, "reverse_barrier_eV": {"HSE06": 0.75, "HISS": 0.84, "r²SCAN": 0.75, "RPBE": 0.64}, "reaction_energy_eV": {"HSE06": 1.28, "HISS": 1.49, "r²SCAN": 1.18, "RPBE": 1.01}, "agreement_of_the_functionals": {"spread_of_the_barrier": "0.68 eV, or 33% of HSE06's barrier", "all_give_the_reaction_energy_one_sign": true}, "paths": {"HSE06": {"distance_along_it_angstrom": [0.0, 1.01, 2.1, 2.89, 3.97, 4.84, 5.57], "uncorrected_energy_eV": [0.0, 0.65, 1.26, 1.2, 2.04, 1.39, 1.28], "lengths_angstrom": {"Ge82–Ge90": [2.47, 2.51, 2.47, 2.46, 2.68, 3.15, 3.3], "Ge82–H194": [3.28, 2.52, 1.72, 1.64, 1.59, 1.7, 1.72], "Ge90–H194": [4.4, 3.49, 3.12, 3.09, 2.17, 1.68, 1.67], "Ge93–H194": [1.53, 1.52, 1.73, 1.78, 2.32, 3.03, 3.3]}}, "r²SCAN": {"distance_along_it_angstrom": [0.0, 0.95, 2.34, 2.8, 3.97, 4.83, 5.62], "uncorrected_energy_eV": [0.0, 0.49, 1.11, 1.11, 1.93, 1.29, 1.18], "lengths_angstrom": {"Ge82–Ge90": [2.48, 2.5, 2.46, 2.46, 2.68, 3.15, 3.31], "Ge82–H194": [3.29, 2.58, 1.67, 1.64, 1.58, 1.7, 1.71], "Ge90–H194": [4.41, 3.51, 3.14, 3.13, 2.21, 1.69, 1.68], "Ge93–H194": [1.53, 1.52, 1.77, 1.78, 2.32, 3.02, 3.29]}}}, "hydrogen's_vibrations_in_r²SCAN": {"moving_atoms_with_all_others_held": ["H194"], "harmonic_modes_per_cm": {"start": [553, 561, 2104], "top": ["629i", 432, 1819], "end": [592, 729, 1612]}, "zero_point_energy_to_add_eV": {"barrier": {"H": -0.06, "D": -0.042}, "reverse_barrier": {"H": -0.042, "D": -0.03}, "reaction_energy": {"H": -0.018, "D": -0.013}}}, "rates": {"about": "Estimates as (kT/h) exp(−barrier/kT), with any zero-point term above, and with no entropy or tunnelling. They are for atoms that already lie as at that end, so the supply of a reactant isn't in them. A barrier under 0.15 eV has none, nor has a path with no top between its ends, or an end that is held or that lies over a dip. The isotope ratio is from the harmonic partition functions of the modes above. An error of 0.1 eV is a factor of 18 at 125 °C, and of 6 at 400 °C.", "forward at 125 °C": {"log10_per_second": {"HSE06": -12.1, "HISS": -15.8, "r²SCAN": -10.8, "RPBE": -7.2}, "spread_in_decades": 8.6, "rate_over_that_with_D_for_every_moving_H": 1.8}, "forward at 400 °C": {"log10_per_second": {"HSE06": -1.7, "HISS": -3.8, "r²SCAN": -0.9, "RPBE": 1.2}, "spread_in_decades": 5.0, "rate_over_that_with_D_for_every_moving_H": 1.6}, "reverse at 125 °C": {"log10_per_second": {"HSE06": 4.0, "HISS": 2.8, "r²SCAN": 4.0, "RPBE": 5.3}, "spread_in_decades": 2.5, "rate_over_that_with_D_for_every_moving_H": 1.5}, "reverse at 400 °C": {"log10_per_second": {"HSE06": 7.8, "HISS": 7.2, "r²SCAN": 7.8, "RPBE": 8.7}, "spread_in_decades": 1.5, "rate_over_that_with_D_for_every_moving_H": 1.4}}, "electrons_in_HSE06": {"gap of Ge, eV": 0.67, "start": {"iao_charges": {"H194": 0.0, "Ge93": 0.02, "Ge82": -0.05, "Ge90": 0.94}}, "top": {"iao_charges": {"H194": 0.07, "Ge93": -0.03, "Ge82": -0.05, "Ge90": 0.97}, "localised orbitals over the valence edge of Ge": [{"eV": -0.67, "spin": "both", "filling": 1.0, "largest_shares": {"Ge93": 0.19, "Ge97": 0.05, "Ge92": 0.05, "Ge87": 0.04}}]}, "end": {"iao_charges": {"H194": -0.13, "Ge93": -0.08, "Ge82": 0.15, "Ge90": 1.1}, "localised orbitals over the valence edge of Ge": [{"eV": -0.65, "spin": "both", "filling": 1.0, "largest_shares": {"Ge93": 0.21, "Ge97": 0.06, "Ge92": 0.06, "Ge87": 0.04}}]}}, "ends_in_HSE06": {"start": [{"atom": "H194", "bonds_angstrom": {"Ge93": 1.528}}, {"atom": "Ge93", "bonds_angstrom": {"H194": 1.528, "Ge87": 2.406, "Ge97": 2.437, "Ge82": 2.458}, "bond_angles_degrees": [106.0, 108.1, 108.6, 109.2, 111.9, 112.9]}, {"atom": "Ge82", "bonds_angstrom": {"Ge93": 2.458, "Ge90": 2.475, "Ge74": 2.477, "Ge77": 2.482}, "bond_angles_degrees": [98.4, 108.8, 108.8, 109.6, 112.7, 117.8]}, {"atom": "Ge90", "bonds_angstrom": {"O158": 1.768, "O170": 1.779, "Ge81": 2.472, "Ge82": 2.475}, "bond_angles_degrees": [103.8, 107.9, 110.0, 110.1, 110.6, 114.2]}], "end": [{"atom": "H194", "bonds_angstrom": {"Ge90": 1.674, "Ge82": 1.716}, "bond_angles_degrees": [154.0]}, {"atom": "Ge93", "bonds_angstrom": {"Ge87": 2.47, "Ge82": 2.49, "Ge97": 2.491}, "bond_angles_degrees": [86.6, 97.0, 99.8]}, {"atom": "Ge82", "bonds_angstrom": {"H194": 1.716, "Ge74": 2.476, "Ge93": 2.49, "Ge77": 2.493}, "bond_angles_degrees": [97.3, 100.2, 101.8, 109.8, 110.1, 131.5]}, {"atom": "Ge90", "bonds_angstrom": {"H194": 1.674, "O170": 1.744, "O158": 1.744, "Ge81": 2.448}, "bond_angles_degrees": [97.5, 103.0, 109.3, 109.7, 113.4, 120.9]}]}, "near_atoms_in_HSE06_angstrom": {"start": {"H194": [2.43, -0.65, 0.69], "Ge82": [0.04, -0.01, -1.46], "Ge90": [-1.15, 1.75, -0.2], "Ge93": [1.55, -1.5, -0.21], "O158": [-1.94, 1.19, 1.27], "O134": [-0.5, -1.56, 2.16], "O170": [0.02, 2.97, 0.39], "Ge97": [0.23, -2.91, 1.28], "Ge74": [-1.49, -1.4, -2.83], "Ge77": [1.37, 1.44, -2.97], "Ge115": [-1.86, 1.67, 2.94], "Ge87": [2.83, -2.77, -1.8], "O164": [2.28, 2.63, 2.46], "O144": [-0.62, 2.87, 3.17], "O182": [3.98, 0.88, 1.22], "Ge95": [1.16, 4.18, -0.23], "Ge81": [-2.86, 2.84, -1.62], "O139": [1.13, -0.57, 4.24], "O183": [1.04, -3.91, 2.5], "Ge94": [4.46, 1.61, -0.32], "Ge127": [3.77, 1.74, 2.72], "Ge68": [-0.1, -2.8, -4.33], "O133": [3.56, 0.64, 4.05], "Ge76": [-1.52, 4.33, -3.02], "O150": [3.95, -3.82, 1.06], "H99": [-3.89, 4.36, 1.11], "Ge96": [4.69, -3.68, -0.55], "Ge91": [-4.49, 3.99, -0.22]}, "top, those over 0.1 Å from the start": {"H194": [0.0, 0.0, 0.0], "Ge82": [0.12, -0.12, -1.58], "Ge93": [1.96, -1.24, 0.09], "Ge97": [0.39, -2.83, 1.23], "Ge87": [2.76, -2.72, -1.72]}, "end, those over 0.1 Å from the start": {"H194": [-0.72, 0.61, -0.58], "Ge82": [0.29, -0.35, -1.58], "Ge90": [-1.36, 2.06, -0.05], "Ge93": [1.93, -1.24, 0.08], "O158": [-2.15, 1.45, 1.38], "Ge97": [0.38, -2.83, 1.22], "Ge115": [-1.86, 1.74, 3.09], "Ge87": [2.76, -2.7, -1.74], "Ge81": [-2.93, 2.93, -1.71]}}, "other_routes_in_r²SCAN": ["Its top lies 0.00 eV over the given one's.", "Its top lies 0.12 eV over the given one's."], "run_times": ["r²SCAN relaxation in our DFT code (193 atoms): 119 s on 16 vCPUs (AMD EPYC).", "r²SCAN single point with a search for lower states in our DFT code, 4 runs (193 atoms): 159 to 441 s each on 16 vCPUs (AMD EPYC, AMD EPYC 9755, Intel Xeon).", "sketches of the reaction's routes from a model of springs: 6 s on 2 vCPUs (AMD EPYC).", "searches for saddles and their ends with a learned potential, and not DFT (193 atoms): 23 s on one shared H100.", "r²SCAN single point in our DFT code, 4 runs (193 atoms): 59 to 106 s each on 16 vCPUs (Intel Xeon).", "r²SCAN relaxation of a reaction's end in our DFT code, 8 runs (193 atoms): 113 to 737 s each on 16 vCPUs (AMD EPYC, Intel Xeon).", "r²SCAN elastic band in our DFT code, 3 runs (193 atoms): 525 to 929 s each on 32 vCPUs (AMD EPYC, Intel Xeon).", "HSE06 relaxation in our DFT code (193 atoms): 317 s on 32 vCPUs (AMD EPYC).", "HSE06 single point with a search for lower states in our DFT code (193 atoms): 48 s on one H200.", "HSE06 relaxation of a reaction's end in our DFT code, 2 runs (193 atoms): 200 to 221 s each on 32 vCPUs (AMD EPYC, Intel Xeon).", "HSE06 elastic band in our DFT code (193 atoms): 7,322 s on 32 vCPUs (Intel Xeon).", "HSE06 single point with a search for lower states in our DFT code, 3 runs (193 atoms): 786 to 1,082 s each on 32 vCPUs (AMD EPYC, Intel Xeon).", "HISS single point with a search for lower states in our DFT code, 3 runs (193 atoms): 745 to 877 s each on 32 vCPUs (AMD EPYC).", "HISS single point with a search for lower states in our DFT code (193 atoms): 60 s on one H200.", "RPBE single point with a search for lower states in our DFT code, 4 runs (193 atoms): 150 to 268 s each on 16 vCPUs (AMD EPYC, AMD EPYC 9755, Intel Xeon).", "r²SCAN displacements of hydrogen in our DFT code, 3 runs (193 atoms): 186 to 615 s each on 16 vCPUs (AMD EPYC, Intel Xeon)."]}